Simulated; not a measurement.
{"formula": "Mg3(BO3)2", "space_group": "Pnnm", "property": "the electronic and static permittivities, Born charges and optical vibrations at Γ", "method": {"name": "the dielectric response, starting from the crystal as relaxed in r²SCANh", "program": "our DFT code", "run_in": "r²SCANh", "as_run": ["Our DFT code calculated the response to a field and the vibrations at Γ by perturbation theory in r²SCANh, for the relaxed crystal. The force constants come from a coarser k-mesh than usual, and are corrected by the change that r²SCAN shows between the two."], "by_quantity": ["birefringence: r²SCANh, of the electrons alone, at long wavelengths; in size", "refractive index: r²SCANh, of the electrons alone, at long wavelengths"], "in_general": "Perturbation theory gives the electronic permittivity and, except in most magnets, the Born charges. Where it can't take the ground state's functional, another stands in. Harmonic vibrations give the ions' part. Against measurements, r²SCAN's electronic permittivity was typically 5% off (HSE06's 2%), at worst 31% high or 66% low, and the top frequency 3%. Across 120 crystals, r²SCAN's static permittivity was typically 4% off below 20, and 21% above. Our DFT code gives the electrons' response and force constants. A repeat uses VASP. Our own scripts take slopes where runs give only forces or Berry phases, impose symmetry and sum rules, find the modes, and apply Gonze and Lee's formulas."}, "notes": ["Our DFT code calculated the response to a field and the vibrations at Γ by perturbation theory in r²SCANh, for the relaxed crystal. The force constants come from a coarser k-mesh than usual, and are corrected by the change that r²SCAN shows between the two."], "structure": {"cell": {"a": 4.488, "b": 5.376, "c": 8.388}, "sites": [["Mg", "2a", 0, 0, 0], ["Mg", "4f", 0, 0.5, 0.1866], ["B", "4g", 0.4538, 0.2557, 0], ["O", "4g", 0.2509, 0.679, 0], ["O", "8h", 0.2019, 0.7044, 0.3609]], "relaxed_in": "r²SCANh", "starting_structure": "a measured one from the Crystallography Open Database"}, "values": {"electronic_permittivity": 2.7, "static_permittivity": 7.0, "refractive_index": 1.642, "birefringence": 0.018, "lowest_optical_vibration_at_Γ_in_cm⁻¹": 157, "highest_vibration_at_Γ_without_the_longitudinal_shift_in_cm⁻¹": 1346, "highest_vibration_at_Γ_with_the_longitudinal_shift_in_cm⁻¹": 1441}, "notes_on_the_results": {"notes": ["Electronic permittivity ε∞, with the ions held: 2.74 along a, 2.68 along b and 2.68 along c, with a mean of 2.70. Well below the gap and above the vibrations, the mean gives a refractive index of 1.642, and the birefringence is 0.018.", "Born charges in e, as means over directions: Mg1 +2.00 (principal values +1.62, +2.12 and +2.25), Mg2 +2.12, B +2.11 (principal values +1.35, +2.33 and +2.66), O1 −1.79 (principal values −2.44, −1.65 and −1.29), O2 −1.72 (principal values −2.24, −1.51 and −1.41).", "Static permittivity, with the ions free and the cell held: 7.23 along a, 6.90 along b and 6.83 along c, with a mean of 6.99. Of the 4.29 that the ions add to the mean, 0.76 comes from the vibration at 373 cm⁻¹ (kinetic energy 56% Mg and 42% O), 0.73 from that at 345 cm⁻¹ (72% Mg and 22% O) and 0.51 from that at 434 cm⁻¹ (53% Mg and 45% O). The lowest vibration that adds 0.1 or more is at 157 cm⁻¹ (59% O, 28% Mg and 13% B), and adds 0.13. The polar vibrations' mean frequency, weighted by what each adds and taken over inverse squares, is 352 cm⁻¹.", "Optical vibrations at Γ, without the longitudinal shift, run from 157 to 1346 cm⁻¹, and number 63. The lowest one's kinetic energy is 59% O, 28% Mg and 13% B, and the highest one's 70% B and 29% O. With the field that a long polar wave brings, the highest frequency in any direction is 1441 cm⁻¹."]}, "run_times": {"this_calculation": ["Our DFT code, r²SCANh DFPT Γ-point phonons with their ground state (22 atoms, 16 k-points): 9.7 min on 16 vCPUs (Intel Xeon).", "Our DFT code, r²SCAN DFPT Γ-point phonons with their ground state, 2 runs (22 atoms): 12 s (16 k-points) and 29 s (48 k-points) on 16 vCPUs (AMD EPYC).", "Our DFT code, r²SCANh single point (22 atoms, 18 k-points): 7 s on 16 vCPUs (AMD EPYC).", "Our DFT code, r²SCANh DFPT permittivity and Born charges with their ground state (22 atoms, 18 k-points): 8.2 min on 16 vCPUs (Intel Xeon).", "Together these used 5.0 vCPU-hours."]}}